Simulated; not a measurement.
{"material": "amorphous Ta₇₉Ga₂₁ oxide", "nominal_atomic_percent": {"Ga": 6.38, "O": 69.6, "Ta": 24.01}, "how_its_cells_were_made": "The learned potential PET-MAD-S 1.6 cooled 6 melts of about 99 atoms (starting temperature 4100 to 4400 K) at 90 to 96 K/ps, with its pressure corrected to DFT's, to 45% of their starting temperature, and then to 300 K in a few ps. VASP, in r²SCAN+rVV10 without spin, then relaxed each glass's atoms and volume at 0 K. Springs kept the hot anions from pairing. So fast a quench leaves more disorder than a real glass has, and the composition may really crystallise or unmix.", "cell": "Number 6 of 6. One cell's values scatter about the glass's.", "atoms_in_the_cell": {"Ga": 7, "O": 68, "Ta": 23}, "structure": {"method": "A learned potential's quench, last relaxed in r²SCAN+rVV10 by our DFT code.", "cubic_cell_side_angstrom": 11.063, "positions_angstrom": {"Ga": [[4.34, 4.07, 2.2], [7.39, 9.87, 9.88], [0.32, 9.82, 3.45], [3.48, 6.22, 9.33], [10.35, 2.58, 5.24], [6.99, 5.82, 5.73], [5.45, 7.5, 0.12]], "O": [[1.46, 7.27, 1.95], [0.75, 2.48, 1.5], [10.9, 0.32, 2.64], [5.91, 1.4, 6.68], [2.39, 1.26, 9.99], [3.77, 2.51, 7.78], [3.51, 7.57, 3.71], [5.12, 5.22, 5.73], [6.92, 7.33, 1.17], [0.1, 7.93, 9.39], [9.68, 3.07, 3.52], [7.85, 9.66, 2.87], [7.07, 5.29, 7.5], [1.9, 9.91, 2.42], [7.89, 4.56, 1.76], [9.07, 9.22, 10.49], [10.86, 8.15, 4.03], [5.24, 5.65, 2.13], [8.65, 7.15, 2.87], [3.71, 7.85, 0.48], [3.98, 2.76, 5.25], [4.22, 3.36, 0.49], [10.12, 3.94, 6.5], [7.0, 9.8, 0.64], [1.04, 10.35, 5.05], [0.94, 2.91, 4.47], [10.74, 4.97, 1.58], [10.95, 5.71, 4.0], [10.31, 5.12, 9.55], [7.44, 2.43, 4.86], [1.26, 10.01, 11.06], [10.94, 8.6, 6.63], [7.49, 4.84, 4.18], [9.56, 6.86, 0.63], [8.65, 6.78, 5.8], [2.65, 7.77, 6.4], [10.55, 0.61, 10.89], [4.36, 5.02, 8.13], [0.27, 6.25, 6.99], [2.57, 4.29, 2.65], [10.09, 0.91, 5.93], [1.79, 3.91, 7.23], [5.61, 3.04, 3.15], [6.6, 10.3, 8.18], [3.45, 8.05, 8.82], [9.19, 3.04, 10.84], [5.58, 0.25, 4.02], [5.03, 5.93, 10.27], [2.76, 5.47, 5.44], [1.54, 1.0, 7.13], [3.91, 10.43, 7.46], [8.31, 2.09, 8.06], [1.33, 9.78, 8.29], [10.34, 8.88, 1.81], [10.93, 2.68, 8.79], [7.77, 0.65, 9.96], [7.63, 5.36, 10.24], [6.11, 7.01, 4.37], [7.58, 1.34, 2.36], [6.01, 8.46, 9.67], [5.48, 0.82, 0.99], [1.77, 6.06, 8.84], [4.84, 0.81, 9.47], [2.86, 0.96, 1.44], [5.28, 7.86, 6.68], [6.14, 3.04, 9.24], [10.14, 10.94, 8.49], [4.79, 9.53, 2.27]], "Ta": [[6.37, 10.77, 2.29], [9.29, 4.98, 0.04], [3.57, 4.09, 6.53], [6.92, 6.15, 2.85], [5.65, 1.9, 4.82], [3.16, 8.54, 2.13], [4.04, 6.88, 5.35], [10.77, 6.9, 2.3], [9.53, 1.66, 9.58], [6.62, 1.31, 8.42], [6.23, 4.86, 9.06], [0.24, 10.75, 6.65], [8.49, 8.62, 1.37], [0.15, 4.38, 7.93], [0.8, 3.78, 2.84], [10.94, 9.73, 9.83], [4.97, 9.02, 8.06], [0.97, 0.55, 1.21], [3.04, 0.92, 8.26], [4.04, 1.57, 0.11], [1.36, 7.79, 7.88], [7.86, 3.06, 3.05], [10.41, 6.94, 5.46]]}}, "density": {"method": "The volume that VASP's r²SCAN+rVV10 gave after the learned potential's quench.", "known_error": "It was 4% from the measured density (root mean square) in 45 oxide glasses and dense films.", "g_per_cm3": 7.04}, "thermal_conductivity": {"method": "Calculated by the harmonic theory of Allen and Feldman, in r²SCAN+rVV10 without spin, by our plane-wave PAW DFT code. That relaxed the cell's atoms again at its volume, to 0.003 eV/Å, and found its force constants by perturbation theory, at 500 eV and Γ. They were interpolated to 4×4×4 wavevectors, with the long-ranged forces of the Born charges. A mode's diffusivity sums its couplings to the others by the heat flux, and we gave that sum's delta function a Gaussian's standard deviation of 1.1 meV, which is four spacings of the lower half of the modes. The modes have Bose–Einstein statistics, and the structure is frozen at every temperature. Anharmonicity, the long free paths of sound waves, any electrons' heat and a film's interfaces are left out.", "known_error": "It usually reads low, and it failed its check on films. For about 55 bulk oxide glasses at room temperature, it gave a median 0.8 of the measured value, and 0.65 to 1.1 for eight in ten. About a quarter of those were measured as diffusivities, which we multiplied by our own heat capacities. For 19 oxide and nitride films the median was 0.8 too, but that range was 0.5 to 1.6, and it predicted the changes between one laboratory's films no better than assuming none. In–Zn and In–Ga–Zn oxides read 0.45 to 0.75, and no oxide of Hf or Zr could be checked. Other temperatures are nearly unchecked, and the cold values can be much lower still, as Si₃N₄'s was at 100 K.", "at_300_k_w_per_m_k": 0.622, "along_x_y_and_z_at_300_k_w_per_m_k": [0.617, 0.627, 0.622], "by_temperature_w_per_m_k": {"100 K": 0.322, "150 K": 0.432, "200 K": 0.514, "250 K": 0.576, "300 K": 0.622, "400 K": 0.683, "500 K": 0.72, "600 K": 0.742}}, "dielectric_response": {"method": "Perturbation theory in r²SCAN+rVV10 by our DFT code, on a shifted 2×2×2 mesh, with the ions' part from the harmonic modes at Γ. One soft mode can dominate that part in a cell.", "known_error": "These weren't themselves checked against measurements. In 356 oxide cells both constants were a median 2% above those of a method in VASP, whose static constant erred by about 25% against measured oxides. That one was 1.6 to 1.8 times too high for five of nine films with much La or Zr, and only 0.4 to 0.6 of the four highest measured constants, those of Nb₂O₅, SrTa₂O₆, LaLuO₃ and a bismuth borate.", "electronic_dielectric_constant": 4.05, "static_dielectric_constant": 17.8, "mean_born_charges_e": {"Ga": 3.32, "O": -2.34, "Ta": 5.92}}, "run_times": ["r²SCAN+rVV10 relaxation, perturbation theory with a field and Allen–Feldman sums in our DFT code (98 atoms): 595 s on 16 vCPUs (AMD EPYC)."]}